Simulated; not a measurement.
{"formula": "K4W2OCl10", "space_group": "I4/mmm", "property": "phonon spectrum", "method": {"name": "harmonic phonons by finite displacements in r²SCAN+U+rVV10", "program": "Our DFT code for the forces and phonopy 4.13 for the interpolation, with our own scripts for the force constants and sums", "known_error": "In our tests of r²SCAN, 11 of 136 crystals with a measured structure had an imaginary mode, and in 7 crystals whose lowest mode was at 20i to 73i cm⁻¹, VASP's lay within 9 cm⁻¹ of it."}, "notes": ["The force constants are from frozen waves at 5 distinct wavevectors, on a superlattice that is at least 14 Å across.", "Its magnetic state has less symmetry than its space group, as has any distortion that comes with it, which can split modes, and where it makes two kinds of one named point, the softer is listed.", "The LO–TO splitting is from Born charges and ε∞ found by perturbation theory in our DFT code with PBEsol+U, on the crystal as relaxed in PBEsol+U, with a U of 6.2 eV on W, so the longitudinal modes and the highest frequency are less sure than the rest.", "The optical frequencies at Γ are without the shift of the longitudinal modes.", "The zone's boundary is listed only where a wave doubles the cell.", "The dispersion's lines are in the reciprocal axes of the conventional cell, and run from Γ up to the wave that doubles the primitive cell. A point with * is interpolated, which is least sure for the lowest branches, and can make a real mode imaginary. At ζ = 0 the longitudinal modes have their shift for that direction. The moments make some equivalent directions unlike. Each line is only one of those, and its indices don't say which.", "A negative frequency is an imaginary one.", "Wavevectors q are in the reciprocal axes of the conventional cell.", "The values leave out spin–orbit coupling.", "The remaining notes are on the crystal's structure and ground state.", "The magnetic orders were compared without spin–orbit coupling, which is strong on W, and can change which is lowest.", "r²SCAN+U+rVV10 can choose the wrong magnetic order, or give one to a crystal that really has none."], "caution": "Some of these results are doubtful; see the notes after them.", "values": {"has_imaginary_modes": null, "most_imaginary_frequency_cm-1": null, "most_imaginary_at": null, "highest_frequency_cm-1": null, "optical_frequencies_at_gamma_cm-1": null, "highest_longitudinal_frequency_at_gamma_cm-1": null, "frequencies_at_zone_boundary_cm-1": null, "dispersion_cm-1": null, "density_of_states": null, "mean_frequency_cm-1": null, "zero_point_energy_meV_per_atom": null, "vibrational_entropy_J_per_K_mol_atoms": null, "isochoric_heat_capacity_J_per_K_mol_atoms": null}, "structure": {"cell": {"a": 7.071, "c": 17.477}, "sites": [["K", "4c", 0, 0.5, 0], ["K", "4d", 0, 0.5, 0.25], ["W", "4e", 0, 0, 0.1072], ["O", "2a", 0, 0, 0], ["Cl", "4e", 0, 0, 0.2453], ["Cl", "16m", 0.2429, 0.2429, 0.1127]], "relaxed_in": "r²SCAN+U+rVV10 (U = 3 eV on W)", "starting_structure": "a measured one from the Crystallography Open Database"}, "ground_state": {"method": "r²SCAN+U+rVV10", "program": "our DFT code", "energy_above_hull_meV_per_atom": 0, "magnetic_order": "antiferromagnetic"}, "notes_on_the_results": {"notes": ["There are imaginary modes at 5 of the 5 wavevectors that were calculated. The lowest calculated mode is 555i cm⁻¹ at Γ. It has 100% of its kinetic energy on Cl. Cl moves furthest. So the crystal, as calculated, would distort at 0 K. But the noise in the force constants is put at 1.46 eV/Å², far above the usual. With a Hubbard U that can mean that the slightest shifts rearrange the electrons, so that the forces aren't proportional to them. The size of that frequency then means little.", "The sums over the modes don't count as values, since they need every mode to be real. With every imaginary mode, which is 5.8% of all, taken as a real one of the same size, the sums over the zone give a mean frequency of 167 cm⁻¹, a zero-point energy of 31.0 meV per atom, and at 298 K an entropy of 37.4 and a heat capacity of 23.2 J/(K·mol of atoms). The lowest gap in the spectrum runs from 226 to 262 cm⁻¹.", "With a Hubbard U, so large an imaginary mode, beside unusually noisy force constants, may mean that the electrons' calculated state is itself unstable, or nearly so, to an order of charges or orbitals that its cell or symmetry leaves out. It then doesn't show that the real crystal distorts. So none of its frequencies counts as a value.", "The forces are those of its calculated antiferromagnetic order at 0 K.", "The remaining notes are on the crystal's structure and ground state.", "The ground state's band edges weren't searched for again with spin–orbit coupling, so its gap with that may be too wide.", "The gap in r²SCAN+U+rVV10 may be too narrow, but a U on Mo or W can also open a gap in a crystal that is really a metal."]}, "run_times": {"this_property": ["Our DFT code, r²SCAN+U+rVV10 single point, 73 runs (spin-polarised): from 23 s (34 atoms, 36 k-points) to 7.6 min (68 atoms, 18 k-points) on 16 vCPUs, summing to 4.8 h.", "Our DFT code, PBEsol+U single point, 2 runs (34 atoms, 16 k-points, spin-polarised): 28 to 30 s each on 4 vCPUs (AMD EPYC).", "Our DFT code, PBEsol+U single point (34 atoms, 48 k-points, spin-polarised): 19 s on 16 vCPUs (AMD EPYC).", "Our DFT code, PBEsol+U search for the lowest filling of the orbitals (34 atoms, 4 k-points, spin-polarised, light settings): 3.8 min on 4 vCPUs (AMD EPYC).", "Our DFT code, PBEsol+U relaxation (34 atoms, 16 k-points, spin-polarised, 5 steps): 18 s on 16 vCPUs (AMD EPYC).", "Our DFT code, PBEsol+U single point with band energies, 2 runs (34 atoms, 48 k-points, spin-polarised): 32 s (bands at 16 k-points) and 58 s (bands at 40 k-points) on 16 vCPUs (AMD EPYC).", "Our DFT code, PBEsol+U DFPT permittivity and Born charges with their ground state (34 atoms, 3×3×3 k-mesh, 6×6×6 k-mesh for the field's response in a reduced basis, spin-polarised): 11 min on 32 vCPUs (AMD EPYC).", "phonopy, phonon spectrum and thermal properties from given force constants (17 atoms): 4 s on 4 vCPUs (AMD EPYC).", "phonopy, phonon density of states from given force constants (17 atoms): 2 s on 4 vCPUs (AMD EPYC).", "phonopy, phonon dispersion from given force constants (17 atoms): 1 s on 4 vCPUs (AMD EPYC).", "Together these used 84 vCPU-hours."]}}